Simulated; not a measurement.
{"formula": "MgCdP2O7", "space_group": "C2", "property": "relaxed structure and formation energy", "method": {"name": "r²SCAN", "program": "dft", "known_error": "On oxides and halides in our tests, it missed measured formation enthalpies by 0.07 eV per atom and volumes by 1% on average. Its competing phases and elements may have used any of our builds. Put on one zero, their energies agreed within 0.13 meV per atom in nine of ten, but about one magnetic run in fifty ended in another state."}, "notes": ["A learned potential took the relaxation's first steps, and DFT finished it. No distortion of lower symmetry was looked for, except any that an order of spins or orbitals brings, so the crystal may be unstable against one.", "The hull is built from a list of measured and predicted phases of these elements, in the same method. Most of those were relaxed by a learned potential and then loosely by DFT, which in a few left the potential's cell as it was.", "A label such as O1 counts that element's sites, in the structure's order.", "The formation energy is relative to hcp Mg, hcp Cd, black P (measured enthalpies usually start from red P or else from white P, which lies higher) and O₂ molecules.", "Our list of phases has no other structure of this formula, so none was compared.", "The gap in r²SCAN is typically 20 to 30% too narrow, by our tests."], "values": {"formation_energy_eV_per_atom": -2.455, "energy_above_hull_meV_per_atom": 0, "cohesive_energy_eV_per_atom": 5.13, "band_gap_eV": 4.57, "gap_is_direct": false, "least_direct_gap_eV": 5.02, "density_g_per_cm3": 4.11, "volume_Å3_per_atom": 11.41, "magnetic_order": "none", "dimensions_of_bonding": 3, "is_polar": true, "nearest_neighbours_Å": {"P–O": 1.51, "Mg–O": 2.06, "Cd–O": 2.2}, "neighbours": {"Mg": "6 O (2 at 2.06, 2 at 2.10 and 2 at 2.11 Å) [MgO₆ octahedron, angles 82 to 108°]", "Cd": "6 O (2 at 2.20, 2 at 2.24 and 2 at 2.58 Å) [2 more O at 3.06 Å]", "P": "4 O at 1.51 to 1.61 Å", "O1": "2 P at 1.61 Å (148° apart)", "O2 and O4": "1 P at 1.52 to 1.53 Å, 1 Mg at 2.10 to 2.11 Å and 1 Cd at 2.20 to 2.24 Å", "O3": "1 P at 1.51 Å, 1 Mg at 2.06 Å and 1 Cd at 2.58 Å"}, "shortest_distances_of_other_pairs_Å": {"Mg–Cd": 3.28}, "lowest_mixture_of_other_formulas": [{"formula": "Cd2P2O7", "space_group": "P-1", "share_of_atoms": 0.5, "formation_energy_eV_per_atom": -2.128, "structure_is_from": "the Materials Project"}, {"formula": "Mg2P2O7", "space_group": "P2_1/c", "share_of_atoms": 0.5, "formation_energy_eV_per_atom": -2.772, "structure_is_from": "the Materials Project"}], "energy_above_that_mixture_meV_per_atom": -5}, "structure": {"cell": {"a": 6.637, "b": 8.513, "c": 4.538, "beta": 101.86}, "sites": [["Mg", "2a", 0, 0, 0], ["Cd", "2a", 0, 0.615, 0], ["P", "4c", 0.2127, 0.3222, 0.4118], ["O", "2b", 0, 0.3747, 0.5], ["O", "4c", 0.1327, 0.8173, 0.2908], ["O", "4c", 0.1886, 0.1672, 0.2457], ["O", "4c", 0.2464, 0.9594, 0.7858]], "relaxed_in": "r²SCAN", "before_relaxation": {"source": "a guess, made by putting other elements into another crystal's structure, and relaxing or resizing it with learned potentials", "space_group": "C2", "cell": {"a": 6.636, "b": 8.525, "c": 4.534, "beta": 101.91}, "sites": [["Mg", "2a", 0, 0, 0], ["Cd", "2a", 0, 0.6153, 0], ["P", "4c", 0.2125, 0.3223, 0.4116], ["O", "2b", 0, 0.3754, 0.5], ["O", "4c", 0.1328, 0.8174, 0.2903], ["O", "4c", 0.1884, 0.1673, 0.2459], ["O", "4c", 0.2466, 0.9594, 0.7863]]}}, "notes_on_the_results": {"notes": ["Through its 6 O, Mg shares edges with 3 Cd, and corners with 6 P. Through its 6 O, Cd shares edges with 3 Mg, and corners with 6 P. Through its 4 O, P shares corners with 3 Mg, 3 Cd and 1 P (P–O–P 148°).", "The relaxed crystal is itself among the listed phases, one built by analogy with a form of MgCoP₂O₇.", "No moments survive from a start with parallel spins.", "The band gap is indirect, from the zone-boundary point k = (0, 0, 0.5) to Γ. The least direct gap lies at Γ. Here k is in the reciprocal axes of the conventional cell."]}, "run_times": {"relaxation_and_ground_state": ["The learned potential PET-MAD, first guess at the structure, which DFT may not use (11 atoms): 14 s on 4 vCPUs (AMD EPYC).", "r²SCAN single point, 2 runs (11 atoms): 20 s (80 k-points, spin-polarised) and 31 s (324 k-points) on 4 vCPUs (Intel Xeon).", "r²SCAN relaxation (11 atoms, 80 k-points, 6 steps): 22 s on 4 vCPUs (Intel Xeon).", "r²SCAN single point with band energies, 3 runs (11 atoms, 80 k-points): from 13 s (bands at 10 k-points) to 29 s (bands at 146 k-points) on 4 vCPUs (Intel Xeon), summing to 56 s.", "Together these used 9.5 vCPU-minutes."]}}